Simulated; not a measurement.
{"formula": "WNi6Zn", "space_group": "P4/mmm", "property": "plasma frequency and Fermi velocity", "method": {"name": "r²SCAN", "program": "The DFT code and BoltzTraP2 26.3.1", "known_error": "In our tests on 28 metals, its plasma frequencies missed the measured ones by 13% in the median and were mostly too high, most of all in the magnets Fe and FeSn, at 1.7 and 2.6 times the measured."}, "notes": ["BoltzTraP2 interpolated the bands from 216 irreducible k-points. The sums over the Fermi surface are at 300 K, without spin–orbit coupling. The plasma frequency is Drude's, unscreened. All electrons are taken to have one mean free path λ, which isn't calculated. Correlations that make electrons heavier are left out."], "structure": {"cell": {"a": 3.574, "c": 7.056}, "sites": [["W", "1a", 0, 0, 0], ["Ni", "1c", 0.5, 0.5, 0], ["Ni", "1d", 0.5, 0.5, 0.5], ["Ni", "4i", 0, 0.5, 0.2481], ["Zn", "1b", 0, 0, 0.5]], "relaxed_in": "r²SCAN", "starting_structure": "a calculated one from the Open Quantum Materials Database"}, "values": {"plasma_frequency_eV": 2.19, "rms_fermi_velocity_1e5_m_per_s": 3.96, "resistivity_times_mean_free_path_1e-16_ohm_m2": 45.4, "lowest_plasma_frequency_eV": 2.11, "highest_plasma_frequency_eV": 2.23, "resistivity_times_mean_free_path_along_best_axis_1e-16_ohm_m2": 44.7, "resistivity_times_mean_free_path_along_worst_axis_1e-16_ohm_m2": 47.1}, "ground_state": {"method": "r²SCAN", "program": "dft", "energy_above_hull_meV_per_atom": 0, "magnetic_order": "none"}, "notes_on_the_results": {"notes": ["The plasma frequency is 2.23 eV in the ab plane and 2.11 along c, with a root mean square of 2.19. On their own k-mesh, these sums have 0.13 states per eV and atom at the Fermi level.", "The resistivity times λ is 44.7 × 10⁻¹⁶ Ω m² in the ab plane and 47.1 along c, with a harmonic mean of 45.4."]}, "run_times": {"this_property": ["r²SCAN single point with band energies, 2 runs (8 atoms, 486 k-points): 18 s (bands at 90 k-points) and 24 s (bands at 216 k-points) on 4 vCPUs (AMD EPYC).", "r²SCAN single point with band energies (8 atoms, 486 k-points, bands at 320 k-points): 11 s on 16 vCPUs (AMD EPYC).", "BoltzTraP2, band interpolation and Boltzmann transport, 2 runs (8 atoms, 8 bands): 6 s (90 irreducible k-points) and 6 s (216 irreducible k-points) on 4 vCPUs (AMD EPYC).", "Together these used 6.5 vCPU-minutes."]}}